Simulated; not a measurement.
{"formula": "La3Rh2Ag2Ge4", "space_group": "Immm", "property": "electric field gradients and quadrupole couplings", "method": {"name": "r²SCAN", "program": "dft", "known_error": "In our tests on 74 crystals, 83 quadrupole couplings of various elements lay typically 10% from the measured ones, and within 25% four times in five, though small ones can be far off."}, "notes": ["The gradients are for atoms at rest. Vzz is the tensor's principal value of largest size. A coupling is the size of eQVzz/h, for the isotope's tabulated quadrupole moment Q (Stone, IAEA, INDC(NDS)-0833, 2021). A site's number counts its element's sites in the structure's order."], "caution": "Some of these results are doubtful; see the notes after them.", "structure": {"cell": {"a": 4.22, "b": 4.357, "c": 25.788}, "sites": [["La", "2a", 0, 0, 0], ["La", "4j", 0.5, 0, 0.3476], ["Rh", "4i", 0, 0, 0.2502], ["Ag", "4j", 0.5, 0, 0.0991], ["Ge", "4i", 0, 0, 0.4513], ["Ge", "4j", 0.5, 0, 0.2001]], "relaxed_in": "r²SCAN", "starting_structure": "a calculated one from the Open Quantum Materials Database"}, "values": {"sites": {"La1": {"Vzz_1e21_V_per_m2": 3.78, "asymmetry": 0.27, "Vzz_axis": "along c", "isotope": "139La", "quadrupole_coupling_size_MHz": 18.8, "highest_NQR_line_MHz": 4.01}, "La2": {"Vzz_1e21_V_per_m2": 3.84, "asymmetry": 0.88, "Vzz_axis": "along b", "isotope": "139La", "quadrupole_coupling_size_MHz": 19.1, "highest_NQR_line_MHz": 3.75}, "Rh": {"Vzz_1e21_V_per_m2": -4.87, "asymmetry": 0.01}, "Ag": {"Vzz_1e21_V_per_m2": 14.5, "asymmetry": 0.14}, "Ge1": {"Vzz_1e21_V_per_m2": 8.47, "asymmetry": 0.05, "isotope": "73Ge", "quadrupole_coupling_size_MHz": 40.2, "highest_NQR_line_MHz": 6.69}, "Ge2": {"Vzz_1e21_V_per_m2": 0.7, "asymmetry": 0.04, "isotope": "73Ge", "quadrupole_coupling_size_MHz": 3.3, "highest_NQR_line_MHz": 0.551}}}, "ground_state": {"method": "r²SCAN", "program": "dft", "energy_above_hull_meV_per_atom": 36, "magnetic_order": "none"}, "notes_on_the_results": {"notes": ["At Rh, Ag, Ge1 and Ge2, a coarser mesh of k-points may change the gradient by up to a quarter, or by 0.04 × 10²¹ V/m² where it is small.", "Where the asymmetry is near 1, Vzz's sign and axis say little."]}, "run_times": {"this_property": ["r²SCAN single point with electric field gradients (11 atoms, 880 k-points): 23 s on 16 vCPUs (AMD EPYC).", "r²SCAN single point with electric field gradients (11 atoms, 400 k-points): 43 s on 4 vCPUs (AMD EPYC).", "Together these used 9.0 vCPU-minutes."]}}